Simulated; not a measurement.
{"series": "A molecule breaks one of a surface atom's bonds (the etchant: X₂; the proton's relay: none; the surface: Si(100)-(2×1), with one X on each dimer atom; the site: 1; the bond: to *SiX (a dimer bond); the atom's end groups: X; the atom's bonds to the solid: 3; the atom's replaced neighbours: 1 Ge)", "what_changes": "the halogen X", "about": "These values are gathered from the members' own records, and the series may have further members that aren't given here. A pair of members is compared in the methods that have both. The methods disagree on it if two put it in opposite orders, each by more than any stated margin, and it's otherwise too close to tell if one is within that margin. Signs are counted likewise. A percentage is null where the mean size is within the margin. Agreement between methods doesn't show that they're right.", "quantities": [{"quantity": "the adsorption energy, in eV", "methods_and_checks": ["Plane-wave PAW DFT on slabs in the DFT code, with no zero-point terms. A learned potential proposed the structures, r²SCAN+rVV10 converged them, and any other method is a single point on those. Where 17 saddles from the same search were set against experiments, mostly for small molecules on silicon and metals, r²SCAN+rVV10's energy from the gas was off by 0.38 eV on average (70% of their mean size), and too low in 16. Against seven measured activation energies of eliminations from silanes, halodisilanes and germanes in the gas, r²SCAN+rVV10 with zero-point terms was off by 0.18 eV on average (8%), and missed our mark on the changes between like reactions (0.28 eV off, or about 100% of their mean size). On those molecules ωB97M-V (7%) and CCSD(T) (5%) met our marks. The highest step of one atom's removal didn't predict the measured activation energies of eight whole etches of Si and SiO₂, and missed our mark. Three of those, all by halogens or their atoms, had a stage for which no path to a stable product was found, and the other five were off by 0.8 eV on average (about 80%). RPBE has no dispersion term, so can put a state that dispersion binds, as it does a large adsorbed molecule, far too high. The methods' agreement is therefore also counted without it."], "members": [{"member": "F", "note": "Its own record lists a doubt. A search for the etchant's first reaction there has a record of its own.", "r²SCAN+rVV10": -0.23, "HSE06-D3(BJ)": -0.02, "rev-vdW-DF2": -0.17, "RPBE": 0.18}, {"member": "Cl", "note": "Its own record lists a doubt. A search for the etchant's first reaction there has a record of its own.", "r²SCAN+rVV10": -0.18, "HSE06-D3(BJ)": -0.19, "rev-vdW-DF2": -0.16, "RPBE": 0.13, "ωB97M-V": -0.17}], "agreement": {"margin": 0.03, "all methods but RPBE": {"on_each_member's_sign": {"agree": 1, "disagree": 0, "too_close_to_tell": 1}, "on_each_pair's_order": {"agree": 0, "disagree": 1}}, "all methods": {"on_each_member's_sign": {"agree": 0, "disagree": 2}, "on_each_pair's_order": {"agree": 0, "disagree": 1}}, "HSE06-D3(BJ) against r²SCAN+rVV10": {"on_each_member's_sign": {"agree": 1, "disagree": 0, "too_close_to_tell": 1}, "on_each_pair's_order": {"agree": 0, "disagree": 1}, "mean_difference": 0.1, "mean_absolute_difference_as_percent_of_the_mean_size": 53.7, "mean_absolute_difference_in_changes_between_members_as_percent_of_their_mean_size": 440.0}, "rev-vdW-DF2 against r²SCAN+rVV10": {"on_each_member's_sign": {"agree": 2, "disagree": 0}, "on_each_pair's_order": {"agree": 0, "disagree": 0, "too_close_to_tell": 1}, "mean_difference": 0.04, "mean_absolute_difference_as_percent_of_the_mean_size": 19.5, "mean_absolute_difference_in_changes_between_members_as_percent_of_their_mean_size": 80.0}, "RPBE against r²SCAN+rVV10": {"on_each_member's_sign": {"agree": 0, "disagree": 2}, "on_each_pair's_order": {"agree": 0, "disagree": 1}, "mean_difference": 0.36, "mean_absolute_difference_as_percent_of_the_mean_size": 175.6, "mean_absolute_difference_in_changes_between_members_as_percent_of_their_mean_size": 200.0}}}, {"quantity": "the reaction energy, in eV", "methods_and_checks": ["Plane-wave PAW DFT on slabs in the DFT code, with no zero-point terms. A learned potential proposed the structures, r²SCAN+rVV10 converged them, and any other method is a single point on those. Where 17 saddles from the same search were set against experiments, mostly for small molecules on silicon and metals, r²SCAN+rVV10's energy from the gas was off by 0.38 eV on average (70% of their mean size), and too low in 16. Against seven measured activation energies of eliminations from silanes, halodisilanes and germanes in the gas, r²SCAN+rVV10 with zero-point terms was off by 0.18 eV on average (8%), and missed our mark on the changes between like reactions (0.28 eV off, or about 100% of their mean size). On those molecules ωB97M-V (7%) and CCSD(T) (5%) met our marks. The highest step of one atom's removal didn't predict the measured activation energies of eight whole etches of Si and SiO₂, and missed our mark. Three of those, all by halogens or their atoms, had a stage for which no path to a stable product was found, and the other five were off by 0.8 eV on average (about 80%). RPBE has no dispersion term, so can put a state that dispersion binds, as it does a large adsorbed molecule, far too high. The methods' agreement is therefore also counted without it."], "members": [{"member": "F", "note": "Its own record lists a doubt. A search for the etchant's first reaction there has a record of its own.", "r²SCAN+rVV10": -8.56, "HSE06-D3(BJ)": -8.25, "rev-vdW-DF2": -8.01, "RPBE": -7.26, "ωB97M-V": -8.65}, {"member": "Cl", "note": "Its own record lists a doubt. A search for the etchant's first reaction there has a record of its own.", "r²SCAN+rVV10": -1.66, "HSE06-D3(BJ)": -1.58, "rev-vdW-DF2": -1.48, "RPBE": -0.01, "ωB97M-V": -1.85}], "agreement": {"margin": 0.03, "all methods but RPBE": {"on_each_member's_sign": {"agree": 2, "disagree": 0}, "on_each_pair's_order": {"agree": 1, "disagree": 0}}, "all methods": {"on_each_member's_sign": {"agree": 1, "disagree": 0, "too_close_to_tell": 1}, "on_each_pair's_order": {"agree": 1, "disagree": 0}}, "HSE06-D3(BJ) against r²SCAN+rVV10": {"on_each_member's_sign": {"agree": 2, "disagree": 0}, "on_each_pair's_order": {"agree": 1, "disagree": 0}, "mean_difference": 0.195, "mean_absolute_difference_as_percent_of_the_mean_size": 3.8, "mean_absolute_difference_in_changes_between_members_as_percent_of_their_mean_size": 3.3}, "rev-vdW-DF2 against r²SCAN+rVV10": {"on_each_member's_sign": {"agree": 2, "disagree": 0}, "on_each_pair's_order": {"agree": 1, "disagree": 0}, "mean_difference": 0.365, "mean_absolute_difference_as_percent_of_the_mean_size": 7.1, "mean_absolute_difference_in_changes_between_members_as_percent_of_their_mean_size": 5.4}, "ωB97M-V against r²SCAN+rVV10": {"on_each_member's_sign": {"agree": 2, "disagree": 0}, "on_each_pair's_order": {"agree": 1, "disagree": 0}, "mean_difference": -0.14, "mean_absolute_difference_as_percent_of_the_mean_size": 2.7, "mean_absolute_difference_in_changes_between_members_as_percent_of_their_mean_size": 1.4}, "RPBE against r²SCAN+rVV10": {"on_each_member's_sign": {"agree": 1, "disagree": 0, "too_close_to_tell": 1}, "on_each_pair's_order": {"agree": 1, "disagree": 0}, "mean_difference": 1.48, "mean_absolute_difference_as_percent_of_the_mean_size": 28.9, "mean_absolute_difference_in_changes_between_members_as_percent_of_their_mean_size": 5.1}}}]}